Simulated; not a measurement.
{"formula": "Ba4PtTi2O10", "space_group": "Cmce", "property": "point defect", "of": {"defect": "Ti on Pt's site"}, "method": {"name": "r²SCAN supercell at one k-point, searched from several starting structures in PBEsol, corrected for its size, and set against HSE06's band edges", "program": "VASP 6.6.1, with our DFT code for the band edges and the permittivity, and pydefect 0.10.1 for the correction"}, "notes": ["Charges from +2 to −2 were calculated, in a supercell of 102 atoms whose images lie 11.0 Å apart. There, at one mean-value k-point, away from Γ, VASP relaxed 16 defect structures with PBEsol, and then, with r²SCAN, the best at each charge that the defect held. A relaxation stops, often at its first step in the second functional, once it is predicted to gain under 4 meV more in the first or 8 meV in the second, and that gain is counted. One that runs out of steps may have up to 50 meV left. The size correction (after Kumagai and Oba) uses a static permittivity of 17 to 35 by axis.", "Where Ti has a partly filled d or f shell, its levels are less sure, since r²SCAN misplaces such a shell.", "O₂ is taken as no richer than at 1000 K and 1 bar, and all else is at 0 K.", "The remaining notes are on the crystal's structure and ground state.", "In our tests on compounds of Rh, Ir, Pd, Pt or Au with oxygen or a halogen, the gap in r²SCAN was typically 30 to 50% narrower than HSE06's, which may itself be too wide.", "With spin–orbit coupling a gap in r²SCAN is usually too narrow, so it needn't be nearer the real one than the gap without."], "caution": "Some of these results are doubtful; see the notes after them.", "structure": {"cell": {"a": 5.786, "b": 13.403, "c": 13.134}, "sites": [["Ba", "8f", 0, 0.0306, 0.3593], ["Ba", "8f", 0, 0.2346, 0.1049], ["Pt", "4a", 0, 0, 0], ["Ti", "8f", 0, 0.1368, 0.8444], ["O", "8e", 0.25, 0.3767, 0.25], ["O", "8f", 0, 0.0352, 0.151], ["O", "8f", 0, 0.2302, 0.351], ["O", "16g", 0.2251, 0.1095, 0.9615]], "relaxed_in": "r²SCAN", "starting_structure": "a calculated one from the Materials Project"}, "values": {"host_band_gap_eV": 3.71, "stable_charges": [0], "transition_levels": [], "formation_energy_with_fermi_level_at_valence_band_top_eV": {"0": 0.21, "-1": 4.05, "-2": 8.1}, "formation_energy_with_fermi_level_in_mid_gap_eV": 0.21, "growth_for_these_energies": {"favours_the_defect": "most", "chemical_potentials_from_elements_at_0_K_eV": {"Ti": -7.87, "Pt": 0.0}, "in_equilibrium_with": ["solid Ba₂TiO₄ from the Materials Project", "solid BaTiO₃ from the Materials Project"]}, "opposite_growth": {"chemical_potentials_from_elements_at_0_K_eV": {"Ti": -9.19, "Pt": -0.57}, "in_equilibrium_with": ["O₂ gas at 1000 K and 1 bar", "solid Ba₄Pt₃O₉ from the Materials Project"], "adds_to_formation_energy_eV": 0.75}}, "ground_state": {"method": "r²SCAN", "program": "our DFT code", "energy_above_hull_meV_per_atom": 0, "magnetic_order": "none"}, "notes_on_the_results": {"notes": ["Aligned by the mean electrostatic potential, HSE06's valence-band top lies 0.85 eV below r²SCAN's, and its conduction-band bottom 0.46 eV above r²SCAN's, whose gap is 2.40 eV with the supercell's settings. These values leave out spin–orbit coupling, which narrows the ground state's gap by 0.11 eV. Unless it is said below, a deep level stays put while those edges move, so its depth changes by that edge's shift.", "No negative state was found to be stable in the gap (though the crossing (0/−1) lies only 0.13 eV inside the conduction band).", "At a charge of 0, it has 6 O at 1.96 to 1.99 Å, where Pt had 6 O at 2.03 Å. At a charge of +1 the defect has the localised hole. It is shared by two O, which close from 2.60 to 2.26 Å and hold 43% of its orbital each.", "At a charge of +2 it or the atoms near it can rearrange, but the best such structure that was found misses being stable by 0.10 eV where it comes nearest: it has 6 O at 1.83 to 2.14 Å, where Pt had 6 O at 2.03 Å, and two O have formed a bond of 1.53 Å.", "These further numbers aren't settled. The distortion that traps the hole costs 1.34 eV, so that its light would peak at 2.32 eV.", "A hole traps itself beside it by 0.05 eV, and in the perfect crystal by 0.55 eV, so the defect hardly binds it, and the energy and levels at a charge of +1 aren't counted.", "These numbers aren't settled, and are only for information. With the Fermi level at the valence-band top, the formation energy came out at 0.27 eV at a charge of +2 and 0.16 eV at +1. A localised carrier's energy is from an orbital of the distorted cell without it, and moves with its band edge from r²SCAN to HSE06. Counted from the valence-band top, the runs put the level (+1/0) at 0.05 eV.", "At a charge of −1 and −2, where it isn't stable, the last carriers may be the band's own, which only so small a cell holds near the defect. An electron that might trap itself beside it wasn't sought. Only the nearest neighbours are listed, so longer bonds may be left out. In such a compound of Pt and Ti, HSE06's gap may be too wide as well as too narrow, and the levels' depths err with it. The edges' error also passes into the formation energies of charged states, and of those with a shallow or localised carrier.", "The remaining notes are on the crystal's structure and ground state.", "The ground state's band edges weren't searched for again with spin–orbit coupling, so its gap with that may be too wide."], "on_the_method": {"known_error": "This sort of defect wasn't checked systematically, but donors' levels deeper than 0.1 eV were 0.4 eV from measured ones on average, and anion vacancies' 0.6 eV; formation energies were 0.5 eV off for Schottky and Frenkel pairs, nearly all in halides, and a like calculation of neutral oxygen vacancies was 0.8 eV off."}}, "run_times": {"this_property": ["Our DFT code, HSE06 single point with band energies (34 atoms, 24 k-points, bands at 1 k-point): 3.3 min on 32 vCPUs (AMD EPYC).", "Our DFT code, r²SCAN single point with band energies (34 atoms, 75 k-points, bands at 4 k-points): 15 s on 16 vCPUs (AMD EPYC).", "Our DFT code, r²SCAN DFPT Γ-point phonons, permittivity and Born charges with their ground state (34 atoms, 30 k-points, further k-points of its own for the field's response): 3.3 min on 16 vCPUs (AMD EPYC).", "pydefect, finite-size charge corrections, 21 runs: 2 to 7 s each on 4 vCPUs, summing to 73 s.", "Its runs, timed or not, include those on the perfect crystal, and any on an element, but not those behind its hull of competing phases."]}}